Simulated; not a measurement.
{"formula": "CsRb2VCl6", "space_group": "P2_1/m", "property": "magnetic ground state among collinear orders", "method": {"name": "r²SCAN+U+rVV10 (U = 1 eV on V)", "program": "dft", "known_error": "On oxides and halides with a U in our tests, it told rightly whether a magnet has a net moment or is an antiferromagnet in 158 of 184, missed measured ordered moments by 0.3 μB on average, and gave an order to 10 of 11 that really have none. Its competing phases and elements may have used any of our builds. Put on one zero, their energies agreed within 0.13 meV per atom in nine of ten, but about one magnetic run in fifty ended in another state."}, "notes": ["The moments are spins alone, and a site's is that within a sphere whose radius is about 0.4 of its atom's shortest bond.", "In our tests on five chlorides and bromides, the gap in r²SCAN with a U was up to 1.5 eV too narrow.", "With a U, an order of the d orbitals can distort a crystal far more than it really does."], "caution": "Some of these results are doubtful; see the notes after them.", "structure": {"cell": {"a": 9.075, "b": 7.066, "c": 10.812, "beta": 90.61}, "sites": [["Cs", "2e", 0.1662, 0.25, 0.2473], ["Rb", "2e", 0.6606, 0.25, 0.0421], ["Rb", "2e", 0.6634, 0.25, 0.4608], ["V", "2e", 0.3238, 0.25, 0.7479], ["Cl", "2e", 0.3172, 0.25, 0.97], ["Cl", "2e", 0.3199, 0.25, 0.5265], ["Cl", "4f", 0.1435, 0.0058, 0.7476], ["Cl", "4f", 0.4818, 0.5171, 0.2499]], "relaxed_in": "r²SCAN+U+rVV10 (U = 1 eV on V)", "starting_structure": "a calculated one from the Alexandria database"}, "values": {"magnetic_order": "antiferromagnetic", "kind_of_order_is_decided_in_this_method": false, "net_moment_μB_per_formula_unit": 0.0, "site_moments_μB": {"V": [1.74, -1.74]}, "list_of_orders": [{"order": "spins opposed in none of the V–V pairs at 7.07 Å, all at 7.20 Å, none at 7.21 Å and none at 8.67 Å", "energy_meV_per_magnetic_atom": -0.2}, {"order": "spins opposed in none of the V–V pairs at 7.07 Å, all at 7.20 Å, none at 7.21 Å and all at 8.67 Å", "energy_meV_per_magnetic_atom": -0.2}, {"order": "spins opposed in none of the V–V pairs at 7.07 Å, all at 7.20 Å, all at 7.21 Å and none at 8.67 Å", "energy_meV_per_magnetic_atom": -0.2}, {"order": "spins opposed in all of the V–V pairs at 7.07 Å, half at 7.20 Å, half at 7.21 Å and half at 8.67 Å", "energy_meV_per_magnetic_atom": -0.2}, {"order": "the ground state's order (spins opposed in none of the V–V pairs at 7.07 Å, all at 7.20 Å, all at 7.21 Å and all at 8.67 Å)", "energy_meV_per_magnetic_atom": -0.2}, {"order": "parallel spins", "energy_meV_per_magnetic_atom": 0}]}, "ground_state": {"method": "r²SCAN+U+rVV10", "program": "dft", "energy_above_hull_meV_per_atom": 58}, "notes_on_the_results": {"notes": ["By their coarse meshes of k-points, the list's energies can be several meV off.", "The crystal's relaxation began in space group Pmmn with 20 atoms in the primitive cell, and didn't keep that symmetry.", "The magnetic order is undecided, since the lowest states are too close to rank with confidence. One of them has a net moment of 2.0 μB per formula unit, and the values are for another. Spins are parallel out to 7.07 Å, and opposed in all of the V–V pairs at 7.20 Å and in all at 7.21 Å. The spins form alternating (001) layers, 5.5 Å apart. With its spins parallel, the net moment is 2.00 μB per formula unit, which counts the spin outside the spheres too. The spins lie 7.1 Å or more apart and hardly couple, so they would be paramagnetic at all but the lowest temperatures.", "This is the lowest state found from ten collinear starts. The list's distances and energies, per V, are from rougher runs with fewer k-points, on the structure relaxed from parallel spins. With the full k-points, and relaxed only where that promised a gain, this state lies 0.2 meV per V below parallel spins. Relaxing this order promised next to no gain, so its structure is the one to which the parallel start relaxed. In the rougher runs, an opposed order at −0.2 meV per V has a gap in r²SCAN+U+rVV10 that is 0.10 eV wider than parallel spins'. The list leaves out further states, from 0.0 up.", "The electrons with a U may settle in several states, and this is the lowest that a search found in this cell. The orbitals with a U have less symmetry than the starting structure, and the atoms were free to follow."]}}